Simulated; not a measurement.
{"formula": "AuAlTe2", "space_group": "P4_2/m", "property": "point defect", "of": {"defect": "Te vacancy"}, "method": {"name": "HSE06 supercell at one k-point, with the atoms held where r²SCAN+rVV10 left them after a search in PBEsol, and corrected for its size", "program": "VASP 6.6.1, with our DFT code for the band gap and the permittivities, and pydefect 0.10.1 for the correction", "known_error": "Seven anion vacancies' levels were 0.5 eV from measured ones on average."}, "notes": ["Charges from +2 to 0 were calculated, in a supercell of 48 atoms whose images lie 11.1 Å apart. There, at one mean-value k-point, away from Γ, VASP relaxed nine defect structures with PBEsol, and then, with r²SCAN+rVV10, the best at each charge that the defect held. A relaxation stops, often at its first step in the second functional, once it is predicted to gain under 4 meV more in the first or 8 meV in the second, and that gain is counted. One that runs out of steps may have up to 50 meV left. The size correction (after Kumagai and Oba) uses a static permittivity of 7.0 to 8.6 by axis.", "Only the nearest neighbours are listed, so longer bonds may be left out.", "The remaining notes are on the crystal's structure and ground state.", "The gap in r²SCAN+rVV10 is typically 20 to 30% too narrow, by our tests."], "caution": "Some of these results are doubtful; see the notes after them.", "structure": {"cell": {"a": 6.32, "c": 6.654}, "sites": [["Au", "2c", 0, 0.5, 0], ["Al", "2e", 0, 0, 0.25], ["Te", "4j", 0.2675, 0.19, 0]], "relaxed_in": "r²SCAN+rVV10", "starting_structure": "a calculated one from the Alexandria database"}, "values": {"host_band_gap_eV": 2.42, "stable_charges": [2, 0], "further_charges_may_be_stable": true, "transition_levels": [{"charges": "+2/0", "above_valence_band_eV": 0.28, "below_conduction_band_eV": 2.15}]}, "ground_state": {"method": "r²SCAN+rVV10", "program": "our DFT code", "energy_above_hull_meV_per_atom": 64, "magnetic_order": "none"}, "notes_on_the_results": {"notes": ["VASP then ran HSE06 on four of the defect's structures and on the perfect cell, with the atoms held. Those are the states that were stable in r²SCAN or might become so, and the hybrid hasn't tested any other charge. The valence-band top is the perfect cell's highest level, moved by r²SCAN's step from its k-point to the true top, and the gap of 2.4 eV is HSE06's by our DFT code. These values leave out spin–orbit coupling, which narrows the ground state's gap by 0.07 eV.", "As the Fermi level rises through the gap, the defect's charge goes from +2 to 0. (+2/0) lies 0.28 eV above the valence-band top and 2.15 eV below the conduction-band bottom. It takes more than one electron at once (negative U), and there the charge +1 lies 0.12 eV higher. No negative state was found to be stable in the gap.", "Counting from the valence-band top, the study from r²SCAN+rVV10's energies, in the same gap, has (+2/0) at 0.27 eV.", "At a charge of +2, one Au atom nearby moves 1.9 Å, and then has 1 Al at 2.56 Å and 2 Te at 2.63 Å. At a charge of 0, one Au atom nearby moves 1.2 Å, and then has 2 Al at 2.45 Å and 1 Te at 2.77 Å.", "No run was made at a negative charge, since the search stops where PBEsol shows no level of the defect's own for more electrons, so such a state isn't ruled out. That near the valence-band top, and at so high a charge, (+2/0) may not lie in the gap at all, given the error of the correction for the cell's size.", "HSE06 often makes so wide a gap too narrow, by a few tenths of an eV or, in the widest, by over 2 eV, so levels may lie further from one edge or both than is given, and one just inside the true gap may be missed.", "The remaining notes are on the crystal's structure and ground state.", "Another structure of this formula, one from OQMD in space group Ibam, lies 56 meV per atom below the crystal."]}, "run_times": {"this_property": ["Our DFT code, r²SCAN single point, 2 runs (8 atoms): 6 s (36 k-points) and 13 s (144 k-points) on 4 vCPUs (AMD EPYC).", "Our DFT code, r²SCAN single point with band energies, 5 runs (8 atoms): from 7 s (36 k-points, bands at 15 k-points) to 17 s (5×5×5 k-mesh, bands at 4 k-points) on 4 vCPUs, summing to 57 s.", "Our DFT code, HSE06 single point with band energies (8 atoms, 32 k-points, bands at 1 k-point): 31 s on 16 vCPUs (AMD EPYC).", "Our DFT code, r²SCAN DFPT Γ-point phonons, permittivity and Born charges with their ground state (8 atoms, 54 k-points, further k-points of its own for the field's response): 28 s on 16 vCPUs (AMD EPYC).", "pydefect, finite-size charge corrections, 16 runs: 1 to 3 s each on 4 vCPUs (AMD EPYC), summing to 32 s.", "Its runs, timed or not, include those on the perfect crystal, and the semilocal search for the defect's structures."]}}